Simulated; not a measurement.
{"formula": "CsSrTiBr6", "space_group": "P1", "property": "relaxed structure and formation energy", "method": {"name": "r²SCAN+U+rVV10 (U = 1.4 eV on Ti)", "program": "dft", "known_error": "On oxides and halides with a U in our tests, it missed measured formation enthalpies by 0.03 eV per atom and volumes by 2% on average. Its competing phases and elements may have used any of our builds. Put on one zero, their energies agreed within 0.13 meV per atom in nine of ten, but about one magnetic run in fifty ended in another state."}, "notes": ["A learned potential took the relaxation's first steps, and DFT finished it. No distortion of lower symmetry was looked for, except any that an order of spins or orbitals brings, so the crystal may be unstable against one.", "The hull is built from a list of measured and predicted phases of these elements, in the same method. Most of those were relaxed by a learned potential and then loosely by DFT, which in a few left the potential's cell as it was.", "The energies of the metals with a U, and of O₂, F₂ and Cl₂, each have a shift that is fitted to measured formation enthalpies.", "A label such as Br1 counts that element's sites, in the structure's order.", "The formation energy is relative to bcc Cs, fcc Sr (ferromagnetic in r²SCAN+rVV10, unlike the real metal; the moments lower that metal by about 8 meV per Sr atom), Ti's fitted energy and solid Br₂.", "Our list of phases has no other structure of this formula, so none was compared.", "In our tests on five chlorides and bromides, the gap in r²SCAN with a U was up to 1.5 eV too narrow.", "r²SCAN+U+rVV10 can choose the wrong magnetic order, or give one to a crystal that really has none.", "A U can give moments to a compound with one d electron that really has none, as it does the metal SrVO₃, and VO₂, whose ions really pair.", "With a U, an order of the d orbitals can distort a crystal far more than it really does."], "caution": "Some of these results are doubtful; see the notes after them.", "structure": {"cell": {"a": 6.347, "b": 7.287, "c": 7.326, "alpha": 60.75, "beta": 89.6, "gamma": 89.51}, "sites": [["Cs", "1a", 0, 0, 0], ["Sr", "1a", 0.3945, 0.3323, 0.3296], ["Ti", "1a", 0.2909, 0.6698, 0.6637], ["Br", "1a", 0.0474, 0.9969, 0.5344], ["Br", "1a", 0.0483, 0.5391, 0.4699], ["Br", "1a", 0.0493, 0.4701, 0.9964], ["Br", "1a", 0.5185, 0.3336, 0.7402], ["Br", "1a", 0.5212, 0.9123, 0.3359], ["Br", "1a", 0.5228, 0.7402, 0.9097]], "relaxed_in": "r²SCAN+U+rVV10 (U = 1.4 eV on Ti)", "before_relaxation": {"source": "a calculated one from the Alexandria database", "space_group": "P312", "cell": {"a": 7.481, "c": 7.917}, "sites": [["Cs", "1a", 0, 0, 0], ["Sr", "1d", "1/3", "2/3", 0.5], ["Ti", "1f", "2/3", "1/3", 0.5], ["Br", "6l", 0.3905, 0.0448, 0.6948]]}}, "values": {"formation_energy_eV_per_atom": -1.881, "energy_above_hull_meV_per_atom": 62, "band_gap_eV": 1.69, "gap_is_direct": true, "least_direct_gap_eV": 1.69, "density_g_per_cm3": 4.2, "volume_Å3_per_atom": 32.84, "magnetic_order": "ferromagnetic", "kind_of_order_is_decided_in_this_method": false, "net_moment_μB_per_formula_unit": 1.0, "dimensions_of_bonding": 3, "is_polar": true, "nearest_neighbours_Å": {"Ti–Br": 2.57, "Sr–Br": 3.07, "Cs–Br": 3.43}, "neighbours": {"Cs": "12 Br at 3.43 to 4.01 Å [distorted CsBr₁₂ anticuboctahedron]", "Sr": "6 Br at 3.07 to 3.17 Å", "Ti": "6 Br at 2.57 to 2.65 Å [TiBr₆ octahedron, angles 84 to 98°]", "Br1, Br2 and Br3": "1 Ti at 2.58 to 2.63 Å, 1 Sr at 3.07 to 3.10 Å and 2 Cs (1 at 3.43 to 3.45 and 1 at 3.88 to 3.96 Å)", "Br4, Br5 and Br6": "1 Ti at 2.57 to 2.65 Å, 1 Sr at 3.12 to 3.17 Å and 2 Cs at 3.75 to 4.01 Å"}, "lowest_mixture_of_other_formulas": [{"formula": "Cs3Ti2Br9", "space_group": "Cmc2_1", "share_of_atoms": 0.389, "formation_energy_eV_per_atom": -1.778, "structure_is_by_analogy": true}, {"formula": "SrBr2", "space_group": "P4/n", "share_of_atoms": 0.333, "formation_energy_eV_per_atom": -2.424, "structure_is_from": "the Materials Project"}, {"formula": "CsTi2Br7", "space_group": "P2_1/m", "share_of_atoms": 0.278, "formation_energy_eV_per_atom": -1.596, "structure_is_by_analogy": true}], "energy_above_that_mixture_meV_per_atom": 62}, "notes_on_the_results": {"notes": ["The lowest orders that were compared lie within 1 meV per magnetic atom of each other, so in this method the crystal would order only below about 10 K, if at all, unless other pairs of spins couple more strongly.", "The crystal's relaxation moved far from the starting structure.", "The crystal's relaxation began in space group P312 with 9 atoms in the primitive cell, and didn't keep that symmetry.", "Through its 6 Br, Sr shares edges with 3 Ti. Through its 6 Br, Ti shares edges with 3 Sr. That count leaves out Cs.", "The magnetic order is undecided, since the lowest states are too close to rank with confidence.", "The gap depends on the order: in r²SCAN+U+rVV10 and on the same k-points, another state, with opposed spins and no net moment, has a gap that is 0.07 eV wider.", "Occupations of the d shells' natural orbitals, out of 1 for each spin, with U = 1.4 eV on Ti: Ti, majority 0.99, 0.30, 0.24, 0.11, 0.10 and minority 0.24, 0.22, 0.09, 0.08, 0.06.", "The electrons with a U may settle in several states, and this is the lowest that a search found in this cell. The orbitals with a U have less symmetry than the starting structure, and the atoms were free to follow.", "The band gap is direct, at the zone-boundary point k = (0, 0, 0.5). Both edges of the gap belong to the majority spin. Here k is in the reciprocal axes of the conventional cell."]}, "run_times": {"relaxation_and_ground_state": ["The learned potential PET-MAD, first guess at the structure, which DFT may not use (9 atoms): 12 s on 4 vCPUs (Intel Xeon).", "r²SCAN+U+rVV10 single point (9 atoms, 3×3×3 k-mesh, spin-polarised): 71 s on 4 vCPUs (Intel Xeon).", "r²SCAN+U+rVV10 single point (18 atoms, 32 k-points, spin-polarised, light settings): 19 s on 16 vCPUs (Intel Xeon).", "r²SCAN+U+rVV10 search for the lowest filling of the orbitals, 3 runs (9 atoms, spin-polarised, light settings): from 37 s (8 k-points) to 7.3 min (2×2×2 k-mesh) on 4 vCPUs (Intel Xeon), summing to 14 min.", "r²SCAN+U+rVV10 single point, 16 runs (9 atoms): from 15 s (3×3×3 k-mesh, light settings) to 1.7 min (4×4×4 k-mesh, spin-polarised, light settings) on 4 vCPUs (Intel Xeon), summing to 9.1 min.", "r²SCAN+U+rVV10 single point, 9 runs (18 atoms, spin-polarised, light settings): from 10 s (12 k-points) to 42 s (32 k-points) on 16 vCPUs (Intel Xeon), summing to 2.6 min.", "r²SCAN+U+rVV10 relaxation, 6 runs (spin-polarised): from 14 s (9 atoms, 3×3×3 k-mesh, 3 steps) to 69 s (9 atoms, 3×3×3 k-mesh, 21 steps) on 16 vCPUs, summing to 4.6 min.", "r²SCAN+U+rVV10 single point with band energies, 3 runs (9 atoms, 150 k-points, spin-polarised): from 27 s (bands at 15 k-points) to 56 s (bands at 144 k-points) on 16 vCPUs (Intel Xeon), summing to 1.9 min.", "Together these used 4.1 vCPU-hours."]}}